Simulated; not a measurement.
{"formula": "Rb2CeSnTe4", "space_group": "P2/m", "property": "magnetic ordering temperature, exchange couplings and magnons", "method": {"name": "r²SCAN linear response, with a classical Monte Carlo", "program": "The DFT code and UppASD 6.0.2"}, "notes": ["The spins are turned slightly, with all the electrons free to relax, and the energy is mapped on E = −Σ J e·e over pairs of unit vectors, so a positive J favours parallel spins.", "The response is on a k-mesh of 288 points, with 92 empty bands and a smearing of 0.1 eV.", "The Curie–Weiss temperature is much rougher than an ordering temperature, and can have the wrong sign where couplings compete.", "The remaining notes are on the crystal's structure and ground state.", "r²SCAN leaves the 4f electron of trivalent Ce at the Fermi level, which can make an insulator a metal. A partly filled 4f shell has several states in r²SCAN, and a calculation can end in one that is up to 0.1 eV per atom above the lowest.", "r²SCAN+rVV10 can give a metal moments that are too large, or that the real one lacks, and can choose the wrong order."], "caution": "Some of these results are doubtful; see the notes after them.", "structure": {"cell": {"a": 7.991, "b": 4.535, "c": 8.827, "beta": 107.04}, "sites": [["Rb", "1a", 0, 0, 0], ["Rb", "1e", 0.5, 0.5, 0], ["Ce", "1f", 0, 0.5, 0.5], ["Sn", "1g", 0.5, 0, 0.5], ["Te", "2m", 0.2386, 0, 0.7042], ["Te", "2n", 0.2696, 0.5, 0.2994]], "relaxed_in": "r²SCAN+rVV10", "starting_structure": "a calculated one from the Alexandria database"}, "values": {"curie_temperature_K": null}, "ground_state": {"method": "r²SCAN+rVV10", "program": "dft", "energy_above_hull_meV_per_atom": 57, "magnetic_order": "ferromagnetic", "kind_of_order_is_decided_in_this_method": false}, "notes_on_the_results": {"notes": ["Because of the f moments of Ce, none of the figures below is given as a value.", "In this calculation it is a metal. Its spins are Ce 0.88 μB, with what they induce around them. Spin–orbit coupling is left out, and the functional describes the f moments of Ce badly, so what follows may be far from the truth.", "The chief couplings in meV, each with the first atom's number of such neighbours: Ce–Ce −0.22 (2 at 4.53 Å), +0.10 (2 at 7.99 Å), −0.07 (2 at 9.07 Å), +0.02 (4 at 9.19 Å).", "All of one atom's couplings add up to: Ce −0.33 meV. The model fades them out between 7 and 14 Å, and each sum is of the faded ones, though the chief couplings are given whole.", "Cooled in UppASD, the model ends in a spiral with a period of about 10.0 Å, 0.40 meV per spin below this order. In that state the Ce–Ce pairs at 4.53 Å that are parallel in this order have a mean cosine of −0.96, and the Ce–Ce pairs at 9.19 Å that are parallel in this order have a mean cosine of −0.96.", "In a classical Monte Carlo (UppASD) the cooled state orders at 0.63 K, against 1.8 K in mean field. That state isn't the collinear order that was calculated. Couplings from small turns may not hold so far from the calculated order, so they suggest only that turning some spins would lower it. Moments this small change their size as they turn, which the model leaves out, so the temperatures may be wrong by a factor of two or more. The Curie–Weiss temperature is −1.3 K.", "The remaining notes are on the crystal's structure and ground state.", "The magnetic order is undecided, since the lowest states are too close to rank with confidence.", "Spin–orbit coupling takes the ground state's density of states at the Fermi level from 1.12 to 0.58 per eV per atom. So large a change may come from a sharp peak, and is then unreliable."]}, "run_times": {"this_property": ["r²SCAN single point (8 atoms, 50 k-points, spin-polarised, light settings): 96 s on 4 vCPUs (Intel Xeon).", "r²SCAN single point with exchange couplings (8 atoms, 288 k-points, spin-polarised): 9.3 min on 32 vCPUs (Intel Xeon).", "UppASD, classical Heisenberg Monte Carlo temperature scan with the model's ground state (1 spin and 19 couplings per cell, supercells of some thousands of spins): 58 s on 16 vCPUs (AMD EPYC).", "Together these used 5.3 vCPU-hours."]}}